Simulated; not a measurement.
{"formula": "Cu2TiS3", "space_group": "P2_1/m", "property": "relaxed structure and formation energy", "method": {"name": "r²SCAN+rVV10", "program": "dft", "known_error": "On layered crystals in our tests, it missed measured formation enthalpies by 0.08 eV per atom and volumes by 1.9% on average. Its competing phases and elements may have used any of our builds. Put on one zero, their energies agreed within 0.13 meV per atom in nine of ten, but about one magnetic run in fifty ended in another state."}, "notes": ["A learned potential took the relaxation's first steps, and DFT finished it. No distortion of lower symmetry was looked for, except any that an order of spins or orbitals brings, so the crystal may be unstable against one.", "The hull is built from a list of measured and predicted phases of these elements, in the same method. Most of those were relaxed by a learned potential and then loosely by DFT, which in a few left the potential's cell as it was.", "In our tests the cohesive energies of 22 transition metals missed by 0.4 eV per atom on average, and a compound carries its elements' errors in proportion.", "A label such as Cu1 counts that element's sites, in the structure's order.", "r²SCAN+rVV10 puts Cu's and Ag's filled d levels too high, so such a compound's gap is typically 0.6 to 1.1 eV too narrow, and can close."], "caution": "Some of these results are doubtful; see the notes after them.", "structure": {"cell": {"a": 6.623, "b": 3.481, "c": 9.39, "beta": 98.12}, "sites": [["Cu", "2e", 0.0766, 0.25, 0.4182], ["Cu", "2e", 0.6078, 0.25, 0.0771], ["Ti", "2e", 0.2399, 0.25, 0.7075], ["S", "2e", 0.5592, 0.25, 0.8272], ["S", "2e", 0.722, 0.25, 0.4802], ["S", "2e", 0.941, 0.25, 0.1789]], "relaxed_in": "r²SCAN+rVV10", "before_relaxation": {"source": "a calculated one from the Alexandria database", "space_group": "P2_1/m", "cell": {"a": 7.079, "b": 3.505, "c": 9.78, "beta": 102.23}, "sites": [["Cu", "2e", 0.0679, 0.25, 0.4233], ["Cu", "2e", 0.6045, 0.25, 0.0797], ["Ti", "2e", 0.2417, 0.25, 0.7067], ["S", "2e", 0.5498, 0.25, 0.8327], ["S", "2e", 0.7309, 0.25, 0.4757], ["S", "2e", 0.925, 0.25, 0.1884]]}}, "values": {"formation_energy_eV_per_atom": -0.848, "energy_above_hull_meV_per_atom": 80, "cohesive_energy_eV_per_atom": 4.58, "band_gap_eV": 0.47, "gap_is_direct": false, "least_direct_gap_eV": 0.52, "density_g_per_cm3": 4.2, "volume_Å3_per_atom": 17.86, "magnetic_order": "none", "dimensions_of_bonding": 2, "is_polar": false, "nearest_neighbours_Å": {"Ti–S": 2.25, "Cu–S": 2.28}, "neighbours": {"Cu1": "4 S (1 at 2.30, 2 at 2.31 and 1 at 2.50 Å), 2 Cu at 2.62 Å and 3 Ti (1 at 2.78 and 2 at 2.85 Å)", "Cu2": "4 S (1 at 2.28, 2 at 2.31 and 1 at 2.32 Å), 2 Cu at 2.56 Å and 2 Ti at 2.75 Å [CuS₄ tetrahedron, angles 98 to 114°]", "Ti": "5 S (1 at 2.25, 2 at 2.44 and 2 at 2.52 Å), 5 Cu (2 at 2.75, 1 at 2.78 and 2 at 2.85 Å) and 2 Ti at 3.48 Å", "S1": "1 Ti at 2.25 Å and 3 Cu (2 at 2.31 and 1 at 2.32 Å)", "S2": "3 Cu (2 at 2.31 and 1 at 2.50 Å) and 2 Ti at 2.52 Å", "S3": "2 Cu at 2.28 and 2.30 Å and 2 Ti at 2.44 Å"}, "lowest_mixture_of_other_formulas": [{"formula": "Cu4TiS4", "space_group": "I-42m", "share_of_atoms": 0.5, "formation_energy_eV_per_atom": -0.722, "structure_is_from": "the Materials Project"}, {"formula": "CuTi2S4", "space_group": "Fd-3m", "share_of_atoms": 0.389, "formation_energy_eV_per_atom": -1.375, "structure_is_from": "the Materials Project"}, {"formula": "CuS", "space_group": "R-3m", "share_of_atoms": 0.111, "formation_energy_eV_per_atom": -0.291, "structure_is_from": "our own calculations"}], "energy_above_that_mixture_meV_per_atom": 80}, "notes_on_the_results": {"notes": ["With a gap as narrow as this crystal's, r²SCAN+rVV10 can put the wrong valley lowest, as it does in Ge.", "Through its 4 S, Cu1 shares edges with 2 Cu and 3 Ti, and corners with 3 Cu (Cu–S–Cu 97 to 129°) and 2 Ti. Through its 4 S, Cu2 shares edges with 2 Cu and 2 Ti, and corners with 3 Cu (Cu–S–Cu 98 to 129°) and 1 Ti. Through its 5 S, Ti shares edges with 5 Cu and 2 Ti, and corners with 3 Cu.", "The strongest bonds, judged by their lengths, form layers, and the shortest contact between those is S–S at 3.48 Å.", "The formation energy is relative to fcc Cu, ω-Ti (lower in r²SCAN+rVV10 than its usual form) and orthorhombic S₈.", "Another structure of this formula, one built by analogy with a form of Cu₂TiTe₃, in space group C2/m, lies 65 meV per atom below the crystal. That structure has a formation energy of −0.913 eV per atom and 16.8 Å³ per atom, and is listed with 12 atoms in its primitive cell. On its own mesh of k-points, that structure's gap is 0.4 eV in r²SCAN+rVV10 (a full calculation, which looks between those k-points, may find it up to 1 eV narrower, or closed).", "The CuS in the mixture lies 8 meV per atom below a measured form, which is in space group P6_3/mmc (COD 9009723).", "No lower state came from starting with parallel or opposed spins.", "The band gap is indirect, from the zone-boundary point k = (0.5, 0, 0) to a point near k = (0.19, 0, −0.38). The least direct gap lies at a point near k = (0.19, 0, −0.38). Here k is in the reciprocal axes of the conventional cell."]}, "run_times": {"relaxation_and_ground_state": ["The learned potential PET-MAD, first guess at the structure, which DFT may not use (12 atoms): 11 s on 4 vCPUs (Intel Xeon).", "r²SCAN+rVV10 single point, 3 runs (12 atoms): from 8 s (60 k-points, light settings) to 17 s (60 k-points, spin-polarised, light settings) on 4 vCPUs (AMD EPYC), summing to 40 s.", "r²SCAN+rVV10 single point (12 atoms, 192 k-points): 8 s on 16 vCPUs (AMD EPYC).", "r²SCAN+rVV10 relaxation, 3 runs (12 atoms): from 7 s (84 k-points, 2 steps) to 16 s (84 k-points, 8 steps) on 16 vCPUs, summing to 32 s.", "r²SCAN+rVV10 single point with band energies, 3 runs (12 atoms, 100 k-points): from 8 s (bands at 40 k-points) to 11 s (bands at 185 k-points) on 16 vCPUs (AMD EPYC), summing to 29 s.", "Together these used 22 vCPU-minutes."]}}